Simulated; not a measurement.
{"formula": "Sm2Mn3Sb4S12", "space_group": "P-1", "property": "relaxed structure and ground state", "method": {"name": "B3LYP", "program": "our DFT code", "in_general": "The crystal is relaxed with density functional theory in our DFT code, a plane-wave PAW code, using B3LYP, a hybrid functional that was fitted to molecules, with a fifth of exact exchange, with spin. DFT starts from a learned potential's guess (PET-MAD or PET-OMat) where that lies near the starting structure, and from the starting structure too where the guess goes far. A few collinear magnetic orders are tried wherever a moment survives, and the relaxation keeps the starting symmetry unless such an order lowers it. All this is at 0 K, for perfectly ordered crystals, without zero-point energy, spin–orbit coupling, a Hubbard U or long-range dispersion forces. Here r²SCAN relaxes each crystal first and searches its magnetic orders. B3LYP then relaxes it again on a coarser k-mesh, and its energy is corrected to the usual mesh by the change that r²SCAN shows between the two. In HSE06, where we tested it, that leaves an error of about 2 meV per atom in an insulator, and up to 20 in a metal. Where both functionals give a crystal no moments and a gap of over 0.15 eV, and r²SCAN shows that the coarser mesh displaces its structure, that is corrected in the same way.", "caveats": ["Sm's empty 4f level may really lie below the conduction band, and narrow the gap.", "Holding 4f in the core can leave false steps in formation energy against La and Lu, which keep it in the valence. We haven't measured them in B3LYP. A frozen 4f shell overstates the lanthanides' contraction. In our r²SCAN tests against measured cells, insulators' volumes were typically 2% too large with Pr or Nd and 1 to 2% too small with Dy to Tm, against 0.5% too large with Y, La or Lu.", "Our PAW files hold the 4f electrons of Sm in the core, as those of a trivalent ion, so its 4f moments and levels are left out unless a method treats that shell by name."]}, "notes": ["Sm is calculated as trivalent, with its 4f electrons held in the core, so their moment and levels are left out. Its PAW file is pslibrary's, regenerated by Quantum ESPRESSO 7.5's atomic code with an added f projector that was set by agreement with VASP."], "values": {"volume_Å3_per_atom": 24.2, "density_g_per_cm3": 4.37, "band_gap_eV": 2.55, "least_direct_gap_eV": 2.77, "magnetic_order_without_4f_moments": "antiferromagnetic", "net_spin_moment_without_4f_moments_μB_per_formula_unit": 0.0, "largest_atomic_spin_moment_without_4f_moments_μB": 4.36}, "structure": {"cell": {"a": 4.043, "b": 10.482, "c": 12.348, "alpha": 93.99, "beta": 97.13, "gamma": 100.6}, "sites": [["Sm", "2i", 0.1436, 0.3492, 0.8621], ["Mn", "1a", 0, 0, 0], ["Mn", "2i", 0.2561, 0.0062, 0.3823], ["Sb", "2i", 0.2008, 0.733, 0.8257], ["Sb", "2i", 0.4054, 0.6661, 0.4398], ["S", "2i", 0.1279, 0.4702, 0.6548], ["S", "2i", 0.1496, 0.0905, 0.1941], ["S", "2i", 0.1732, 0.8665, 0.5373], ["S", "2i", 0.2541, 0.4454, 0.1002], ["S", "2i", 0.3765, 0.8149, 0.0237], ["S", "2i", 0.4576, 0.7956, 0.28]], "relaxed_in": "B3LYP", "starting_structure": "a measured one from the Crystallography Open Database", "before_relaxation": {"space_group": "C2/m", "cell": {"a": 19.878, "b": 3.903, "c": 14.875, "beta": 126.63}, "sites": [["Sm", "4i", 0.24, 0, 0.1333], ["Mn", "2a", 0, 0, 0], ["Mn", "4i", 0.1987, 0, 0.3779], ["Sb", "4i", 0.1056, 0, 0.551], ["Sb", "4i", 0.4627, 0, 0.1893], ["S", "4i", 0.0561, 0, 0.1966], ["S", "4i", 0.1702, 0, 0.8946], ["S", "4i", 0.2549, 0, 0.7081], ["S", "4i", 0.348, 0, 0.5503], ["S", "4i", 0.3959, 0, 0.9754], ["S", "4i", 0.4107, 0, 0.346]]}}, "measured": ["The calculation began from the structure of COD 4316011 (Zhao et al., Inorganic Chemistry, 2010, doi:10.1021/ic9025206)."], "notes_on_the_results": {"notes": ["Relaxed Sm₂Mn₃Sb₄S₁₂: space group P-1, 21 atoms in the primitive cell, 24.20 Å³ per atom, 4.37 g/cm³", "The crystal began in space group C2/m with 21 atoms in the primitive cell, and lost some of that symmetry.", "Neighbours: Sm has 8 S at 2.90 to 3.10 Å. Mn1 has 6 S (2 at 2.47, 2 at 2.69 and 2 at 2.94 Å) [MnS₆ octahedron, uneven bonds, angles 82 to 98°]. Mn2 has 5 S at 2.49 to 2.77 Å [MnS₅ square pyramid]. Sb1 has 6 S at 2.50 to 3.30 Å [1 more S at 3.91 Å]. Sb2 has 4 S at 2.46 to 2.88 Å [SbS₄, all to one side, with angles of 84 to 159°; 1 more S at 3.44 Å]. S1 has 3 Sb (1 at 2.46, 1 at 2.88 and 1 at 3.30 Å) and 1 Sm at 2.93 Å. S2 has 2 Mn at 2.47 and 2.56 Å and 2 Sb at 2.54 and 2.97 Å. S3 has 3 Mn (1 at 2.49, 1 at 2.51 and 1 at 2.62 Å) and 1 Sb at 2.72 Å. S4 has 2 Sb at 2.67 and 3.23 Å and 3 Sm (1 at 2.90, 1 at 2.96 and 1 at 2.99 Å). S5 has 1 Sb at 2.50 Å, 2 Mn at 2.69 and 2.94 Å and 2 Sm at 3.02 and 3.10 Å. S6 has 1 Sb at 2.48 Å, 1 Mn at 2.77 Å and 2 Sm at 2.92 and 3.04 Å. The shortest Mn–Mn distance is 3.33 Å and Mn–Sb 3.68 Å.", "Elemental Sb couldn't be calculated in B3LYP, so there is no formation energy.", "Holding 4f in the core can leave false steps in formation energy against La and Lu, which keep it in the valence. We haven't measured them in B3LYP. A frozen 4f shell overstates the lanthanides' contraction. In our r²SCAN tests against measured cells, insulators' volumes were typically 2% too large with Pr or Nd and 1 to 2% too small with Dy to Tm, against 0.5% too large with Y, La or Lu. Sm's empty 4f level may really lie below the conduction band, and narrow the gap.", "Magnetism: antiferromagnetic, with no net moment. Spins are opposed in all of the Mn2–Mn2 pairs at 3.33 Å and in none at 3.77 Å. The spins form alternating (102) layers, 3.1 Å apart. The moments within atomic spheres, whose radii are about 0.4 of each atom's shortest bond and so grow with it, are Mn1 ±4.36, Mn2 ±4.34 μB. Sm's 4f moment is left out, since its 4f electrons are held in the core. r²SCAN searched the magnetic orders from 11 collinear starts, and its best with opposed spins was then relaxed in B3LYP, as were parallel spins. In B3LYP it lies 39 meV per Mn below them. In r²SCAN itself, the best order with opposed spins lies 37 meV per Mn below parallel spins.", "r²SCAN had relaxed the crystal to 22.11 Å³ per atom.", "Band gap (B3LYP): 2.55 eV, indirect. The least direct gap is 2.77 eV. That is in the zone of the magnetic cell, which is twice as large as the crystal's primitive cell and folds its bands. On this structure r²SCAN's gap is 1.57 eV, and its least direct gap is 1.77 eV."]}, "run_times": {"this_calculation": ["The learned potential PET-OMat, first guess at the structure, which DFT may not use (21 atoms): 16 s on 4 vCPUs (AMD EPYC).", "Our DFT code, r²SCAN single point, 2 runs (21 atoms, spin-polarised): 13 s (12 k-points) and 43 s (24 k-points) on 4 vCPUs (AMD EPYC).", "Our DFT code, r²SCAN single point, 21 runs (spin-polarised): from 7 s (21 atoms, 40 k-points, light settings) to 1.9 min (42 atoms, 45 k-points) on 16 vCPUs, summing to 11 min.", "Our DFT code, r²SCAN relaxation, 2 runs (spin-polarised): 26 s (21 atoms, 48 k-points, 7 steps) and 60 s (42 atoms, 12 k-points, 10 steps) on 16 vCPUs (Intel Xeon).", "Our DFT code, B3LYP single point, 4 runs (42 atoms, 6 k-points, spin-polarised): 6.6 to 11 min each on 32 vCPUs, summing to 34 min.", "Our DFT code, B3LYP single point, 2 runs (21 atoms, 12 k-points, spin-polarised): 3.1 to 3.2 min each on 16 vCPUs (AMD EPYC).", "Our DFT code, PBEsol+U single point, 3 runs (spin-polarised): from 16 s (21 atoms, 12 k-points) to 68 s (42 atoms, 4 k-points) on 4 vCPUs (AMD EPYC), summing to 1.8 min.", "Our DFT code, B3LYP relaxation, 2 runs (42 atoms, 6 k-points, spin-polarised): 38 min (7 steps) and 91 min (20 steps) on 32 vCPUs (AMD EPYC).", "Our DFT code, B3LYP relaxation (21 atoms, 12 k-points, spin-polarised, 10 steps): 28 min on 16 vCPUs (AMD EPYC).", "Our DFT code, r²SCAN single point with band energies, 3 runs (42 atoms, 45 k-points, spin-polarised): from 2.0 min (bands at 78 k-points) to 2.6 min (bands at 30 k-points) on 16 vCPUs, summing to 6.7 min.", "Our DFT code, B3LYP single point with band energies (42 atoms, 6 k-points, bands at 2 k-points, spin-polarised): 7.3 min on 32 vCPUs (AMD EPYC).", "Together these used 106 vCPU-hours."]}}